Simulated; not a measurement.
{"formula": "Ca3GeSe4", "space_group": "Pmm2", "property": "band gap", "method": {"name": "HSE06, without phonons or spin–orbit coupling, but for the values that name the coupling", "program": "dft", "known_error": "In our tests on 150 semiconductors to which it gave 1 to 4 eV, HSE06 missed the measured gap by 0.3 eV on average, and was up to about 1 eV too narrow in ionic ones."}, "notes": ["In our tests on 16 gaps under 4 eV, HSE06 with the coupling was 0.2 eV narrower than measured on average, and it can be 1 eV narrower in an ionic crystal.", "Coordinates of k are in the reciprocal axes of the conventional cell."], "values": {"band_gap_eV": 1.51, "gap_type": "direct", "valence_top_at": "zone-boundary point k = (0, 0, 0.5)", "conduction_bottom_at": "zone-boundary point k = (0, 0, 0.5)", "least_direct_gap_eV": 1.51, "band_gap_with_spin_orbit_eV": 1.44}, "structure": {"cell": {"a": 4.109, "b": 11.747, "c": 4.18}, "sites": [["Ca", "1a", 0, 0, 0], ["Ca", "2h", 0.5, 0.2519, 0.4945], ["Ge", "1b", 0, 0.5, 0.0365], ["Se", "1c", 0.5, 0, 0.4998], ["Se", "1d", 0.5, 0.5, 0.4382], ["Se", "2g", 0, 0.2538, 0.9961]], "relaxed_in": "r²SCAN+rVV10", "starting_structure": "a calculated one from the Open Quantum Materials Database"}, "ground_state": {"method": "r²SCAN+rVV10", "program": "dft", "energy_above_hull_meV_per_atom": 36, "band_gap_eV": 1.26, "magnetic_order": "none"}, "notes_on_the_results": {"notes": ["The gap with spin–orbit coupling is HSE06's, less the 0.07 eV that the coupling takes from the gap in r²SCAN on this structure.", "The remaining notes are on the crystal's structure and ground state.", "The crystal's relaxation began in space group Pm with 8 atoms in the primitive cell, and ended within 0.03 Å of the higher symmetry of space group Pmm2."]}, "run_times": {"this_property": ["HSE06 single point with band energies (8 atoms, 96 k-points, bands at 4 k-points): 45 s on 16 vCPUs (AMD EPYC).", "r²SCAN single point, 2 runs (8 atoms): 7 s (50 k-points) and 14 s (196 k-points) on 4 vCPUs (AMD EPYC).", "r²SCAN single point with band energies, 4 runs (8 atoms, 50 k-points): from 10 s (bands at 14 k-points) to 23 s (bands at 91 k-points) on 4 vCPUs (AMD EPYC), summing to 62 s.", "r²SCAN+SOC single point with band energies (8 atoms, 50 k-points, with a search for the band edges over many further k-points): 45 s on 16 vCPUs (AMD EPYC).", "Together these used 30 vCPU-minutes.", "Of these, the runs added for a study of the band edges with spin–orbit coupling (methods run: r²SCAN, r²SCAN+SOC) used 18 vCPU-minutes.", "A calculation may also rest on runs that weren't added for it."]}}